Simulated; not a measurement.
{"formula": "Sr3GeO5", "space_group": "I4cm", "property": "vacancy", "of": {"defect": "Ge vacancy", "charge": 0}, "method": {"name": "r²SCAN supercell, relaxed in a fixed cell", "program": "dft", "known_error": "In 25 pure metals the vacancy's energy was 0.3 eV from the measured one on average and up to 1.1 eV off, and five vacancies other than O's in compounds with a gap were 0.2 to 1.1 eV too low; no alloy or metallic compound was checked, and of magnetic compounds only two oxides, whose O vacancies were 0.3 and 0.9 eV too high."}, "notes": ["Those differ slightly, which adds to the error of any difference between the runs, and can by itself fail a check.", "Only the neutral defect was calculated, though in a crystal with a gap a charged one may cost less.", "The remaining notes are on the crystal's structure and ground state.", "The gap in r²SCAN is typically 20 to 30% too narrow, by our tests."], "caution": "The crystal's structure or ground state is in some doubt; see the notes after the results.", "values": {"formation_energy_with_its_atom_put_in_its_element_eV": null, "element_as": null, "change_of_net_moment_muB": null}, "structure": {"cell": {"a": 6.878, "c": 11.27}, "sites": [["Sr", "4a", 0, 0, 0], ["Sr", "8c", 0.1804, 0.6804, 0.2411], ["Ge", "4b", 0.5, 0, 0.4899], ["O", "4a", 0, 0, 0.2303], ["O", "8c", 0.1406, 0.6406, 0.5869], ["O", "8c", 0.1407, 0.6407, 0.8928]], "relaxed_in": "r²SCAN", "starting_structure": "a calculated one from the Materials Project"}, "ground_state": {"method": "r²SCAN", "program": "dft", "energy_above_hull_meV_per_atom": 24, "magnetic_order": "none"}, "notes_on_the_results": {"notes": ["Its energy isn't settled. Of the 53 atoms over 5.2 Å away, it moves 16 by more than the 0.5 Å that is allowed. The largest such move is O's 0.83 Å, so the supercell may be too small for it, or the crystal unstable. In a supercell of 90 atoms that repeats every 11.3 Å, the calculation gave 8.30 eV for the vacancy, against Ge (space group Fd-3m). The vacancy is set against the supercell relaxed without it, which lies 0.09 eV under the undistorted crystal. A lone vacancy's energy in this crystal may be very different, so nothing here counts as a value. A learned potential (PET-OMat) gave DFT its first guess. Seven further starting structures for DFT had a new bond or two between the vacancy's anions, or one anion moved into the empty site. Those gave no clearly lower form.", "The remaining notes are on the crystal's structure and ground state.", "Another structure of this formula, one from the Materials Project in space group P4/ncc, lies 18 meV per atom below the crystal."]}, "run_times": {"this_property": ["The learned potential PET-OMat, relaxations of a supercell with a vacancy (89 atoms, 1 defect position): 97 s on 16 vCPUs (AMD EPYC).", "r²SCAN relaxation in a fixed cell, 13 runs (89 atoms, 4 k-points): from 41 s (10 steps) to 1.8 min (14 steps) on 16 vCPUs (Intel Xeon), summing to 15 min.", "r²SCAN single point, 19 runs (89 atoms, 4 k-points, spin-polarised): 21 to 87 s each on 16 vCPUs, summing to 15 min.", "r²SCAN single point, 6 runs: from 6 s (18 atoms, 20 k-points) to 5.1 min (89 atoms, 3×3×3 k-mesh) on 4 vCPUs, summing to 13 min.", "r²SCAN single point, 8 runs (89 atoms, 4 k-points, spin-polarised): 2.5 to 26 min each on 16 vCPUs, summing to 82 min.", "r²SCAN relaxation in a fixed cell (89 atoms, 4 k-points, 15 steps): 4.4 min on 4 vCPUs (Intel Xeon 6975P-C).", "r²SCAN relaxation in a fixed cell (90 atoms, 4 k-points, 10 steps): 67 s on 16 vCPUs (AMD EPYC).", "Together these used 32 vCPU-hours.", "Its runs, timed or not, include those on the perfect crystal, but not any shared ones behind its element's energy."]}}